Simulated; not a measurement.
{"material": "amorphous Hf₂Y₂O₇ on Si", "family": "amorphous insulators on silicon, germanium and other cubic channels", "design": {"channel": "Si", "host": "Y", "guest": "Hf", "share": 0.5, "nitrogen": 0}, "what": "one cell of amorphous Hf₂Y₂O₇", "formula": "Hf18Y18O63", "method": "Quenched from the melt with the learned potential PET-MAD, which also gave the vibrations, and relaxed with its cell in r²SCAN (our DFT code). The gap with vibrations is from one snapshot, so its difference from the gap at rest is noisy. A gap is at Γ. It passes over one filled level for every 20 anions, and up to as many empty ones that are spread over fewer than ten atoms. The optical permittivity is from r²SCAN in VASP.", "check_against_measurements": {"summary": "This method failed its check, against internal photoemission from one group on 12 channels and photoemission from seven groups on silicon. Between channels, a change in the insulator's conduction edge over the channel's valence edge was 0.68 eV off (root mean square), where 0.5 was allowed and predicting no change gives 0.70. A change of insulator was 0.69 eV off for electrons, against 0.64, and 0.87 for holes, against 0.92. Without silica, both were about twice as far off as predicting no change. Against internal photoemission, the conduction edges of insulators other than silica lay 0.5 eV too low on silicon, on average, and 0.5 eV too high on germanium. Barriers for holes were 0.7 eV too high on average, and Al₂O₃'s and HfO₂'s on silicon 0.9 to 2.3 eV too high. Nine of the alloy channels weren't compared, SiGe among them. The channel's gap, which the barrier for electrons subtracts, is unchecked, as are the density, the permittivity and the bonds.", "properties": {}}, "caveats": ["By our own rule, a cell is partly crystallised if its cations' strongest Bragg peak is over half a perfect crystal's. Glassy ones have 0.15 to 0.4 of it, and some lie between.", "The hybrid's gaps of these glasses can miss those of real films by about 2 eV either way. Silica's is 9.9 eV against a measured 8.9 (Afanas'ev and Stesmans, 2000)."], "quench_ps": 13.8, "partly_crystallised": false, "density_g_cm3": 6.857, "optical_permittivity_zz": 3.782, "gap_ev": {"r2scan": 4.388, "hse06": 5.415, "dielectric_dependent_pbe0": 6.292, "dielectric_dependent_pbe0_with_vibrations": 5.993}, "cations": {"Hf": {"anions_around": 5.889, "median_bond_angstrom": 2.092}, "Y": {"anions_around": 6.722, "median_bond_angstrom": 2.315}}, "largest_force_left_ev_angstrom": 0.045, "structure_from_learned_potential": {"lattice_angstrom": [[11.266, 0.0, 0.0], [0.0, 11.266, 0.0], [0.0, 0.0, 11.266]], "sites_fractional": [["Hf", 0.8827, 0.7945, 0.1032], ["Hf", 0.3867, 0.6517, 0.7908], ["Hf", 0.6348, 0.3268, 0.4241], ["Y", 0.403, 0.8917, 0.5097], ["Y", 0.1952, 0.1338, 0.7274], ["O", 0.1016, 0.0164, 0.2157], ["O", 0.8476, 0.6716, 0.4087], ["Hf", 0.9654, 0.6009, 0.2965], ["O", 0.2341, 0.027, 0.9507], ["O", 0.2617, 0.6223, 0.668], ["O", 0.2066, 0.353, 0.7299], ["O", 0.0904, 0.8165, 0.805], ["O", 0.2401, 0.656, 0.9004], ["Hf", 0.0976, 0.3465, 0.547], ["O", 0.7659, 0.1241, 0.7096], ["O", 0.5178, 0.0314, 0.1137], ["O", 0.2223, 0.7957, 0.0977], ["O", 0.5508, 0.7091, 0.8767], ["Y", 0.2175, 0.3051, 0.0633], ["O", 0.4485, 0.5117, 0.5375], ["Y", 0.4176, 0.0998, 0.9473], ["O", 0.9891, 0.9066, 0.011], ["Hf", 0.2155, 0.8513, 0.9322], ["O", 0.3232, 0.9894, 0.3479], ["Y", 0.3666, 0.3576, 0.6259], ["O", 0.5357, 0.4898, 0.0887], ["Y", 0.9002, 0.9162, 0.8282], ["Y", 0.027, 0.0994, 0.0518], ["O", 0.9751, 0.8121, 0.2662], ["O", 0.3744, 0.8457, 0.8472], ["O", 0.9881, 0.6471, 0.1153], ["O", 0.708, 0.7076, 0.1847], ["O", 0.093, 0.2489, 0.1912], ["O", 0.8829, 0.1349, 0.2008], ["O", 0.1452, 0.6286, 0.293], ["Y", 0.1836, 0.8441, 0.283], ["Y", 0.2964, 0.5943, 0.4229], ["O", 0.5719, 0.0328, 0.8612], ["O", 0.8423, 0.7296, 0.943], ["O", 0.4284, 0.2901, 0.0123], ["Y", 0.882, 0.5634, 0.5627], ["O", 0.831, 0.9743, 0.4399], ["O", 0.9876, 0.5542, 0.8504], ["O", 0.3074, 0.4384, 0.177], ["Hf", 0.7144, 0.6661, 0.8412], ["Hf", 0.4586, 0.3481, 0.1868], ["Y", 0.5656, 0.1444, 0.6839], ["O", 0.8963, 0.3352, 0.9053], ["Hf", 0.103, 0.6411, 0.7479], ["O", 0.2303, 0.2073, 0.5476], ["O", 0.6266, 0.3036, 0.7893], ["Hf", 0.7737, 0.2216, 0.8613], ["O", 0.113, 0.2191, 0.9125], ["O", 0.4507, 0.4857, 0.8106], ["O", 0.2546, 0.9591, 0.6335], ["O", 0.5814, 0.6919, 0.4022], ["O", 0.7117, 0.5078, 0.9237], ["Y", 0.1919, 0.1433, 0.3506], ["Y", 0.9278, 0.3042, 0.2954], ["Y", 0.8922, 0.1222, 0.5648], ["O", 0.3864, 0.1787, 0.7646], ["O", 0.7917, 0.9278, 0.1935], ["O", 0.0344, 0.4804, 0.6562], ["O", 0.7255, 0.845, 0.7794], ["O", 0.0165, 0.7177, 0.6099], ["Hf", 0.5627, 0.4018, 0.926], ["Y", 0.8938, 0.5055, 0.0135], ["Hf", 0.939, 0.9875, 0.3025], ["O", 0.8794, 0.4676, 0.2066], ["O", 0.5577, 0.9486, 0.3741], ["O", 0.076, 0.9641, 0.4325], ["O", 0.9884, 0.4606, 0.4212], ["O", 0.5508, 0.4489, 0.3112], ["O", 0.7288, 0.6243, 0.6724], ["O", 0.0027, 0.9934, 0.6754], ["O", 0.7868, 0.2454, 0.4312], ["O", 0.1149, 0.4475, 0.9988], ["O", 0.5836, 0.2166, 0.2692], ["Hf", 0.5893, 0.6051, 0.5525], ["Hf", 0.1089, 0.8769, 0.5822], ["Hf", 0.5493, 0.8766, 0.7809], ["Y", 0.7172, 0.8287, 0.3558], ["O", 0.839, 0.0774, 0.9513], ["O", 0.7024, 0.47, 0.5061], ["O", 0.2391, 0.4247, 0.48], ["O", 0.2434, 0.7808, 0.4665], ["O", 0.3949, 0.6617, 0.2468], ["O", 0.3483, 0.205, 0.2353], ["Hf", 0.4718, 0.0666, 0.2755], ["Hf", 0.5593, 0.6109, 0.2264], ["O", 0.6732, 0.2579, 0.0093], ["Hf", 0.0542, 0.3735, 0.8226], ["O", 0.5306, 0.9652, 0.631], ["Y", 0.7107, 0.0976, 0.1119], ["Y", 0.2101, 0.5984, 0.1033], ["O", 0.0254, 0.2138, 0.4361], ["O", 0.4878, 0.7332, 0.6498], ["O", 0.0059, 0.2477, 0.6834], ["O", 0.5184, 0.2549, 0.5308]]}, "structure_after_r2scan": {"lattice_angstrom": [[11.134, 0.219, -0.098], [0.219, 11.459, 0.001], [-0.098, 0.001, 11.054]], "sites_fractional": [["Hf", 0.9561, 0.7989, 0.0845], ["Hf", 0.3926, 0.6467, 0.7978], ["Hf", 0.6099, 0.348, 0.4484], ["Y", 0.4228, 0.8808, 0.5069], ["Y", 0.2125, 0.1142, 0.7213], ["O", 0.0958, 0.0103, 0.1991], ["O", 0.842, 0.6729, 0.4067], ["Hf", 0.9751, 0.6013, 0.3062], ["O", 0.2467, 0.0192, 0.9281], ["O", 0.267, 0.5955, 0.67], ["O", 0.191, 0.3127, 0.7137], ["O", 0.1055, 0.8174, 0.7698], ["O", 0.2329, 0.6593, 0.8975], ["Hf", 0.1068, 0.342, 0.5409], ["O", 0.7685, 0.1003, 0.7103], ["O", 0.528, 0.0436, 0.1274], ["O", 0.1658, 0.7978, 0.0859], ["O", 0.5671, 0.6879, 0.8635], ["Y", 0.211, 0.3144, 0.0706], ["O", 0.4702, 0.4945, 0.5568], ["Y", 0.4159, 0.1075, 0.9634], ["O", 0.0092, 0.9174, 0.9606], ["Hf", 0.2058, 0.8534, 0.9192], ["O", 0.3293, 0.9886, 0.3417], ["Y", 0.3764, 0.3611, 0.6625], ["O", 0.5351, 0.4881, 0.0951], ["Y", 0.8928, 0.95, 0.7966], ["Y", 0.0212, 0.1119, 0.0449], ["O", 0.99, 0.8017, 0.2697], ["O", 0.381, 0.8254, 0.8629], ["O", 0.0187, 0.6285, 0.121], ["O", 0.6499, 0.7283, 0.1904], ["O", 0.0768, 0.2529, 0.1848], ["O", 0.8691, 0.1305, 0.1969], ["O", 0.1561, 0.6242, 0.3135], ["Y", 0.1992, 0.8384, 0.2837], ["Y", 0.2928, 0.5895, 0.4594], ["O", 0.5704, 0.0194, 0.8846], ["O", 0.8346, 0.7054, 0.0031], ["O", 0.429, 0.2967, 0.0172], ["Y", 0.8834, 0.5671, 0.5743], ["O", 0.83, 0.9783, 0.4301], ["O", 0.9309, 0.6049, 0.8102], ["O", 0.2966, 0.4439, 0.1823], ["Hf", 0.7478, 0.6637, 0.8476], ["Hf", 0.4528, 0.3553, 0.1938], ["Y", 0.5681, 0.1292, 0.6941], ["O", 0.9114, 0.3299, 0.9393], ["Hf", 0.1013, 0.6354, 0.7458], ["O", 0.2179, 0.1866, 0.5324], ["O", 0.6328, 0.304, 0.7775], ["Hf", 0.7944, 0.2388, 0.8366], ["O", 0.1288, 0.2164, 0.9142], ["O", 0.4429, 0.4753, 0.8248], ["O", 0.2711, 0.9493, 0.6324], ["O", 0.5499, 0.7077, 0.4095], ["O", 0.721, 0.499, 0.9176], ["Y", 0.1828, 0.1336, 0.3423], ["Y", 0.9041, 0.3052, 0.2927], ["Y", 0.8786, 0.1315, 0.5496], ["O", 0.3934, 0.1786, 0.7742], ["O", 0.823, 0.9119, 0.1603], ["O", 0.048, 0.4737, 0.6689], ["O", 0.7366, 0.8433, 0.8149], ["O", 0.0397, 0.7055, 0.5872], ["Hf", 0.5762, 0.398, 0.9342], ["Y", 0.9025, 0.5086, 0.0218], ["Hf", 0.9384, 0.9798, 0.2933], ["O", 0.8785, 0.4776, 0.2119], ["O", 0.5674, 0.9601, 0.3835], ["O", 0.085, 0.9595, 0.4214], ["O", 0.993, 0.4612, 0.4286], ["O", 0.5231, 0.4671, 0.3258], ["O", 0.729, 0.657, 0.6635], ["O", 0.0188, 0.0128, 0.6587], ["O", 0.7664, 0.2593, 0.4353], ["O", 0.112, 0.4578, 0.9647], ["O", 0.5567, 0.2393, 0.2994], ["Hf", 0.5908, 0.6132, 0.5559], ["Hf", 0.1232, 0.8727, 0.5786], ["Hf", 0.5523, 0.8637, 0.8006], ["Y", 0.7118, 0.8224, 0.3419], ["O", 0.8527, 0.0909, 0.9312], ["O", 0.7098, 0.4806, 0.5135], ["O", 0.2507, 0.4125, 0.4903], ["O", 0.2562, 0.7814, 0.4708], ["O", 0.3655, 0.6944, 0.2144], ["O", 0.3348, 0.2032, 0.2182], ["Hf", 0.4749, 0.0801, 0.2881], ["Hf", 0.5278, 0.6239, 0.2257], ["O", 0.6796, 0.2526, 0.9986], ["Hf", 0.0504, 0.3562, 0.8227], ["O", 0.5396, 0.9499, 0.6468], ["Y", 0.7158, 0.0747, 0.0741], ["Y", 0.2148, 0.6056, 0.1049], ["O", 0.0131, 0.2186, 0.4332], ["O", 0.4724, 0.7273, 0.6511], ["O", 0.9308, 0.2703, 0.707], ["O", 0.5107, 0.2529, 0.5529]]}, "run_times": ["r²SCAN and HSE06 on the channel's crystal in our DFT code (8 atoms): 26 s on 16 vCPUs (Intel Xeon).", "melt, quench and vibrations of the glass with PET-MAD, 6 runs (99 atoms): 831 to 927 s each on 4 vCPUs (Intel Xeon).", "r²SCAN relaxation of the glass in our DFT code, 6 runs (99 atoms): 112 to 301 s each on 16 vCPUs (AMD EPYC, Intel Xeon).", "levels of the glass in our DFT code, once with HSE06 and twice with dielectric-dependent PBE0, 6 runs (99 atoms): 342 to 863 s each on 16 vCPUs (AMD EPYC, Intel Xeon).", "melt and quench of the insulator on the channel with PET-MAD, 10 runs (214 atoms): 691 to 1,792 s each on 16 vCPUs (AMD EPYC, Intel Xeon).", "r²SCAN relaxation of the stack in our DFT code, 10 runs (214 atoms): 121 to 321 s each on 16 vCPUs (AMD EPYC, Intel Xeon)."]}